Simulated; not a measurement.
{"formula": "Li3Rh3GeO8", "space_group": "R-3m", "property": "relaxed structure and formation energy", "method": {"name": "r²SCAN", "program": "dft", "known_error": "On oxides and halides in our tests, it missed measured formation enthalpies by 0.07 eV per atom and volumes by 1% on average. Its competing phases and elements may have used any of our builds. Put on one zero, their energies agreed within 0.13 meV per atom in nine of ten, but about one magnetic run in fifty ended in another state."}, "notes": ["A learned potential took the relaxation's first steps, and DFT finished it. No distortion of lower symmetry was looked for, except any that an order of spins or orbitals brings, so the crystal may be unstable against one.", "The hull is built from a list of measured and predicted phases of these elements, in the same method. Most of those were relaxed by a learned potential and then loosely by DFT, which in a few left the potential's cell as it was.", "In our tests the cohesive energies of 22 transition metals missed by 0.4 eV per atom on average, and a compound carries its elements' errors in proportion.", "A label such as O1 counts that element's sites, in the structure's order.", "The formation energy is relative to bcc Li, fcc Rh, diamond Ge and O₂ molecules.", "Our list of phases has no other structure of this formula, so none was compared.", "In our tests on compounds of Rh, Ir, Pd, Pt or Au with oxygen or a halogen, the gap in r²SCAN was typically 30 to 50% narrower than HSE06's, which may itself be too wide."], "values": {"formation_energy_eV_per_atom": -1.519, "energy_above_hull_meV_per_atom": 26, "cohesive_energy_eV_per_atom": 4.7, "band_gap_eV": 1.75, "gap_is_direct": true, "least_direct_gap_eV": 1.75, "density_g_per_cm3": 5.92, "volume_Å3_per_atom": 9.92, "magnetic_order": "none", "dimensions_of_bonding": 3, "is_polar": false, "nearest_neighbours_Å": {"Ge–O": 1.91, "Rh–O": 2.05, "Li–O": 2.16}, "neighbours": {"Li": "6 O at 2.16 Å [LiO₆ octahedron, angles 80 to 100°]", "Rh": "6 O (2 at 2.05 and 4 at 2.07 Å) [RhO₆ octahedron, angles 79 to 101°]", "Ge": "6 O at 1.91 Å [GeO₆ octahedron, angles 87 to 93°]", "O1": "3 Rh at 2.05 Å and 3 Li at 2.16 Å", "O2": "1 Ge at 1.91 Å, 2 Rh at 2.07 Å and 2 Li at 2.16 Å"}, "shortest_distances_of_other_pairs_Å": {"Li–Rh": 2.96, "Li–Ge": 2.96, "Li–Li": 2.99, "Rh–Rh": 2.99, "Rh–Ge": 2.99}, "lowest_mixture_of_other_formulas": [{"formula": "LiRhO2", "space_group": "R-3m", "share_of_atoms": 0.533, "formation_energy_eV_per_atom": -1.425, "structure_is_from": "the Materials Project"}, {"formula": "LiRhGeO4", "space_group": "Imma", "share_of_atoms": 0.467, "formation_energy_eV_per_atom": -1.681, "structure_is_from": "the Materials Project"}], "energy_above_that_mixture_meV_per_atom": 26}, "structure": {"cell": {"a": 5.975, "c": 14.434}, "sites": [["Li", "9d", 0.5, 0, 0.5], ["Rh", "9e", 0.5, 0, 0], ["Ge", "3a", 0, 0, 0], ["O", "6c", 0, 0, 0.2571], ["O", "18h", 0.1546, 0.8454, 0.0718]], "relaxed_in": "r²SCAN", "before_relaxation": {"source": "a calculated one from the Alexandria database", "space_group": "R-3m", "cell": {"a": 6.069, "c": 14.644}, "sites": [["Li", "9d", 0.5, 0, 0.5], ["Rh", "9e", 0.5, 0, 0], ["Ge", "3a", 0, 0, 0], ["O", "6c", 0, 0, 0.2581], ["O", "18h", 0.1551, 0.8449, 0.0717]]}}, "notes_on_the_results": {"notes": ["Through its 6 O, Li shares edges with 4 Li, 4 Rh and 2 Ge, and corners with 6 Rh. Through its 6 O, Rh shares edges with 4 Li, 4 Rh and 2 Ge, and corners with 6 Li. Through its 6 O, Ge shares edges with 6 Li and 6 Rh.", "No moments survive from a start with parallel spins.", "The band gap is direct, at the zone-boundary point k = (0, 0.5, 1). Here k is in the reciprocal axes of the conventional cell."]}, "run_times": {"relaxation_and_ground_state": ["The learned potential PET-MAD, first guess at the structure, which DFT may not use (15 atoms): 11 s on 4 vCPUs (AMD EPYC).", "r²SCAN single point, 2 runs (15 atoms): 7 s (7×7×7 k-mesh) and 16 s (4×4×4 k-mesh, spin-polarised) on 4 vCPUs.", "r²SCAN relaxation (15 atoms, 4×4×4 k-mesh, 6 steps): 19 s on 4 vCPUs (Intel Xeon).", "r²SCAN single point with band energies, 3 runs (15 atoms, 4×4×4 k-mesh): from 7 s (bands at 25 k-points) to 9 s (bands at 62 k-points) on 4 vCPUs (AMD EPYC), summing to 23 s.", "Together these used 5.1 vCPU-minutes."]}}